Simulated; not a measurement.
{"formula": "ScMnGe", "space_group": "P-62m", "property": "phonon spectrum", "method": {"name": "harmonic phonons by finite displacements in r²SCAN", "program": "The DFT code for the forces and phonopy 4.13 for the interpolation, with our own scripts for the force constants and sums", "known_error": "In our tests on crystals that r²SCAN makes magnetic metals, the highest optical frequency at Γ, without any longitudinal shift, was typically 4% from the measured one and at worst 19% (12 crystals), but it gave a stable ferromagnet (hcp Co) a large imaginary mode in two programs."}, "notes": ["The force constants are from frozen waves at 8 distinct wavevectors, on a superlattice that is at least 7 Å across. One 10.5 Å across wasn't run, since it might have passed our limits on one calculation's memory, time or number of runs.", "The k-mesh stands for a supercell 43 Å across, and not the 48 or more that we aim at in a metal, to keep within our limits on one calculation's memory and time.", "Its magnetic state has less symmetry than its space group, as has any distortion that comes with it, which can split modes, and where it makes two kinds of one named point, the softer is listed.", "The electrons are smeared by 0.15 eV, which weakens any anomaly that comes from the Fermi surface.", "On a superlattice under 10 Å across the displacements may be off by 5% or more, since it has few of the long waves on which they rest.", "The sums over the modes are given whether or not the crystal survives to each temperature, and leave out anharmonicity, thermal expansion, the electrons' part and the spins' part.", "The k-points can move a metal's low modes far: in our tests a denser mesh raised one by half in one metal, and made a large imaginary one real in another.", "An instability that the Fermi surface causes between the calculated wavevectors could be missed, as could a weak one to a uniform strain.", "The Debye temperature is that of a Debye spectrum with the same mean frequency, and can lie far from the usual one, which rests on the sound waves.", "The dispersion's lines are in the reciprocal axes of the conventional cell, and run from Γ up to the wave that doubles the primitive cell. A point with * is interpolated, which is least sure for the lowest branches, and can make a real mode imaginary. On a superlattice under 10 Å across, a low mode with * can be off by half or more, as one was in our test of HfVGe. The moments make some equivalent directions unlike. Each line is only one of those, and its indices don't say which.", "The remaining notes are on the crystal's structure and ground state.", "r²SCAN can give a metal moments that are too large, or that the real one lacks, and can choose the wrong order.", "r²SCAN's large moments on Mn made several metals' volumes over 5% too large in our tests."], "caution": "The crystal's structure or ground state is in some doubt; see the notes after the results.", "values": {"has_imaginary_modes": false, "highest_frequency_cm-1": 280, "optical_frequencies_at_gamma_cm-1": [125, 125, 135, 140, 151, 169, 170, 174, 175, 179, 200, 203, 207, 210, 215, 224, 226, 230, 233, 239, 240, 241, 246, 261], "frequencies_at_zone_boundary_cm-1": {"L": [46, 92, 120, 130, 134, 140, 142, 155, 156, 161, 167, 172, 177, 179, 198, 200, 203, 212, 219, 222, 227, 228, 230, 240, 245, 250, 278], "M": [79, 88, 90, 104, 107, 124, 141, 144, 155, 172, 174, 178, 179, 189, 194, 199, 202, 210, 222, 229, 234, 235, 239, 243, 248, 252, 260], "A": [87, 105, 118, 119, 139, 139, 144, 147, 162, 169, 170, 172, 175, 178, 183, 192, 196, 203, 205, 210, 221, 242, 247, 250, 250, 253, 276]}, "dispersion_cm-1": {"(ζ, 0, 0)": {"ζ = 0": [0, 0, 0, 125, 125, 135, 140, 151, 169, 170, 174, 175, 179, 200, 203, 207, 210, 215, 224, 226, 230, 233, 239, 240, 241, 246, 261], "ζ = 1/4*": [46, 54, 74, 113, 118, 121, 143, 156, 156, 167, 175, 178, 182, 195, 199, 208, 210, 213, 215, 225, 230, 236, 238, 242, 247, 248, 260], "ζ = 1/2": [79, 88, 90, 104, 107, 124, 141, 144, 155, 172, 174, 178, 179, 189, 194, 199, 202, 210, 222, 229, 234, 235, 239, 243, 248, 252, 260]}, "(ζ, ζ, 0)": {"ζ = 0": [0, 0, 0, 125, 125, 135, 140, 151, 169, 170, 174, 175, 179, 200, 203, 207, 210, 215, 224, 226, 230, 233, 239, 240, 241, 246, 261], "ζ = 1/3*": [86, 90, 92, 95, 120, 124, 138, 146, 159, 173, 176, 180, 181, 185, 188, 194, 202, 207, 228, 230, 231, 236, 240, 243, 246, 254, 260], "ζ = 1/2": [82, 86, 89, 103, 108, 127, 141, 142, 154, 175, 175, 180, 184, 186, 191, 198, 205, 209, 225, 231, 233, 233, 237, 241, 249, 256, 258]}, "(0, 0, ζ)": {"ζ = 0": [0, 0, 0, 125, 125, 135, 140, 151, 169, 170, 174, 175, 179, 200, 203, 207, 210, 215, 224, 226, 230, 233, 239, 240, 241, 246, 261], "ζ = 1/4*": [74, 76, 97, 120, 122, 138, 140, 147, 153, 169, 171, 176, 177, 188, 189, 197, 201, 208, 218, 229, 234, 235, 239, 245, 247, 248, 269], "ζ = 1/2": [87, 105, 118, 119, 139, 139, 144, 147, 162, 169, 170, 172, 175, 178, 183, 192, 196, 203, 205, 210, 221, 242, 247, 250, 250, 253, 276]}}, "density_of_states": {"bin_width_cm-1": 20, "percent_of_modes": [0, 0, 1, 3, 5, 6, 8, 10, 13, 13, 12, 14, 12, 4, 0]}, "mean_frequency_cm-1": 182, "mean_frequency_by_element_cm-1": {"Sc": 198, "Mn": 178, "Ge": 170}, "debye_temperature_of_the_mean_frequency_K": 349, "widest_gap_cm-1": 0, "zero_point_energy_meV_per_atom": 33.8, "vibrational_free_energy_meV_per_atom": {"50 K": 34, "100 K": 31, "200 K": 15, "298 K": -12, "600 K": -136, "1000 K": -360}, "vibrational_entropy_J_per_K_mol_atoms": {"50 K": 1.9, "100 K": 8.6, "200 K": 21.4, "298 K": 30.4, "600 K": 47.2, "1000 K": 59.8}, "isochoric_heat_capacity_J_per_K_mol_atoms": {"50 K": 5.1, "100 K": 14.6, "200 K": 21.5, "298 K": 23.3, "600 K": 24.5, "1000 K": 24.8}, "isochoric_specific_heat_at_298_K_J_per_g_K": 0.405, "mean_on_site_force_constant_N_per_m": {"Sc": 109, "Mn": 111, "Ge": 139}, "rms_displacement_along_one_axis_at_298_K_Å": {"Sc": 0.078, "Mn": 0.081, "Ge": 0.077}, "rms_displacement_along_one_axis_at_0_K_Å": {"Sc": 0.046, "Mn": 0.044, "Ge": 0.04}, "rms_displacement_by_axis_at_298_K_Å": {"Sc": {"c": 0.076, "perpendicular to c": 0.08}, "Mn": {"c": 0.09, "perpendicular to c": 0.076}, "Ge": {"c": 0.071, "perpendicular to c": 0.08}}}, "structure": {"cell": {"a": 6.725, "c": 3.966}, "sites": [["Sc", "3f", 0.4185, 0, 0], ["Mn", "3g", 0.7583, 0, 0.5], ["Ge", "1a", 0, 0, 0], ["Ge", "2d", "1/3", "2/3", 0.5]], "relaxed_in": "r²SCAN", "starting_structure": "a calculated one from the Materials Project"}, "ground_state": {"method": "r²SCAN", "program": "dft", "energy_above_hull_meV_per_atom": 0, "magnetic_order": "antiferromagnetic"}, "notes_on_the_results": {"notes": ["The zone's boundary is listed only where a wave doubles the cell. The softest mode there has 47% of its kinetic energy on Ge, 37% on Mn and 16% on Sc. Ge moves furthest.", "The spectrum has no gap wider than 6 cm⁻¹.", "The forces are those of its calculated antiferromagnetic order at 0 K.", "The remaining notes are on the crystal's structure and ground state.", "In its magnetic order, a distortion strains the crystal by up to 0.4% and shifts atoms by up to 0.03 Å, which is averaged out in the structure that is given."]}, "run_times": {"this_property": ["r²SCAN single point, 147 runs (spin-polarised): from 33 s (18 atoms, 192 k-points) to 8.8 min (36 atoms, 96 k-points) on 16 vCPUs, summing to 6.3 h.", "phonopy, phonon spectrum and thermal properties from given force constants (9 atoms): 2 s on 4 vCPUs (AMD EPYC).", "phonopy, phonon density of states from given force constants (9 atoms): 2 s on 4 vCPUs (AMD EPYC).", "phonopy, phonon dispersion from given force constants (9 atoms): 2 s on 4 vCPUs (AMD EPYC).", "Together these used 101 vCPU-hours."]}}